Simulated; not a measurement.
{"formula": "Y2Si2O7", "space_group": "C2/m", "property": "orbital make-up of the electronic states", "method": {"name": "r²SCAN, with Löwdin's projections of the states", "program": "our DFT code", "known_error": "In our tests on 61 crystals, our DFT code and VASP agreed within 0.05 eV on a centre and 1 point on a share nine times in ten, but another choice of orbitals often changes a share by 10 to 60% of itself, and typically moves a centre by 0.1 eV, or by 0.3 for an early metal's d and 0.7 for a metal's p."}, "notes": ["Our DFT code projects the states on free atoms' orbitals, made orthogonal by Löwdin's method, and our own script averages over energy, so counts and shares are approximate.", "A shell's centre is the mean energy of the middle 80% of its filled states, over all its element's atoms, and its marks are the means around their 10% and 90% points. Its count includes its share of the bonds, so a formally empty shell has one too.", "What a shell has below the lowest energy that is counted, as in the 2s bands of N, O and F, is left out, so its count can be short.", "Energies are from the valence-band top, and states are counted down to −12 eV. A shell may have gaps between its marks, so its centre is a mean and needn't be a level. Weight in a distant band can pull a mark far out, and the centre too.", "The shares of the highest filled and the lowest empty state are means over any states that are degenerate with them. Those within 0.3 eV can differ, since a flatter band nearby can outweigh that state.", "The d shell of Y is wide enough to take in part of the neighbours' states, so its weight in the filled states can be too high.", "The remaining notes are on the crystal's structure and ground state.", "The gap in r²SCAN is typically 20 to 30% too narrow, by our tests."], "caution": "Some of these results are doubtful; see the notes after them.", "values": {"filled_shells": {"Y 4d": {"electrons_per_atom": 1.1, "centre_eV": -2.67, "lower_mark_eV": -4.7, "upper_mark_eV": -0.8}, "Si 3p": {"electrons_per_atom": 0.9, "centre_eV": -3.86, "lower_mark_eV": -5.8, "upper_mark_eV": -2.1}, "O 2p": {"electrons_per_atom": 5.1, "centre_eV": -2.17, "lower_mark_eV": -4.9, "upper_mark_eV": -0.4}}, "shares_within_0.3_eV_of_the_valence_band_top_percent": {"O 2p": 96, "Y 4d": 2, "the rest": 1}, "shares_within_0.3_eV_of_the_conduction_band_bottom_percent": {"Y 4d": 22, "Si 3p": 5, "O 2p": 4, "the rest": 70}, "shares_of_the_highest_filled_state_percent": {"O 2p": 98, "Y 4d": 1, "the rest": 1}, "shares_of_the_lowest_empty_state_percent": {"Y 4d": 17, "Si 3p": 5, "O 2p": 2, "the rest": 76}}, "structure": {"cell": {"a": 6.884, "b": 8.992, "c": 4.733, "beta": 101.81}, "sites": [["Y", "4g", 0, 0.3066, 0], ["Si", "4i", 0.2178, 0, 0.4127], ["O", "2c", 0, 0, 0.5], ["O", "4i", 0.3798, 0, 0.7143], ["O", "8j", 0.2357, 0.1489, 0.2224]], "relaxed_in": "r²SCAN", "starting_structure": "a measured one from the Crystallography Open Database"}, "ground_state": {"method": "r²SCAN", "program": "our DFT code", "energy_above_hull_meV_per_atom": 0, "magnetic_order": "none"}, "notes_on_the_results": {"notes": ["The rest of the states lies in shells that aren't named, such as most elements' outer s, or in no orbital, as between the atoms. At the conduction-band bottom it is so large that the named shells are a poor description. Most metals' empty p shells aren't projected on, so their neighbours' counts and shares take in part of that weight."]}, "run_times": {"this_property": ["Our DFT code, r²SCAN single point with density of states (11 atoms, 150 k-points, 1,452-point k-mesh for the density of states): 14 s on 16 vCPUs (AMD EPYC)."]}}